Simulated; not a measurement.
{"formula": "Ag2SnSiTe4", "space_group": "Fmm2", "property": "lattice thermal conductivity", "of": {"temperature_K": 300}, "method": {"name": "the phonons' Boltzmann equation with three-phonon, four-phonon and isotope scattering, and wave-like tunnelling between branches, on forces from r²SCAN+rVV10", "program": "The DFT code, phono3py 4.13 and FourPhonon 1.3, with our own scripts for the force constants", "known_error": "In our test of r²SCAN near 300 K on 7 crystals with such strongly damped phonons, it was typically a factor of 1.4 from the measured value, and mostly too low."}, "notes": ["Sn and Si are ordered here on sites with like surroundings, over which a real sample may mix them at random. The conductivity is the ordered model's. Scattering by disorder is left out, so the disordered alloy's may be several times lower, above all where it mixes unlike masses.", "The conductivity is a mean over directions, for the perfect lattice as it is at 0 K, whether or not that survives to this temperature.", "The force constants were fitted to the forces in 178 randomly displaced supercells, with Born charges found by perturbation theory with r²SCAN.", "The strongest bonds set the cubic forces' share, which says little of a loosely held atom.", "The carriers' medians are weighted by the heat that each mode carries, and that of the free path needn't be the product of the other two. These medians follow whichever modes still carry the heat, so more scattering can raise them.", "The carriers' speed along a direction is only its part that way, and the figures that name no direction are of the mean.", "Branches are counted from the lowest at each wavevector.", "The phonons' mesh has 1,260 wavevectors, and a listed mode's share of the heat is that of all its equivalent wavevectors together. The modes nearest Γ also stand for the longer waves that the mesh misses, so their shares, and those of the lowest frequencies, depend on the mesh. The four-phonon rates are sampled at random, so the lifetime and share of a mode that is scattered mostly that way can be far off.", "Tunnelling between branches is in the conductivity, and is left out of the shares of the heat and of the medians.", "An element's sites are numbered in the order in which the structure lists them.", "Wavevectors q are in the reciprocal axes of the conventional cell.", "The values leave out spin–orbit coupling.", "The remaining notes are on the crystal's structure and ground state.", "r²SCAN+rVV10 puts Cu's and Ag's filled d levels too high, so such a compound's gap is typically 0.6 to 1.1 eV too narrow, and can close."], "caution": "Some of these results are doubtful; see the notes after them.", "values": {"conductivity_W_per_m_K": 0.53, "conductivity_by_axis_W_per_m_K": {"a": 0.52, "b": 0.72, "c": 0.34}, "isotopically_pure_conductivity_W_per_m_K": 0.53, "conductivity_in_100_nm_grains_W_per_m_K": 0.46, "conductivity_by_axis_within_one_100_nm_grain_W_per_m_K": {"a": 0.45, "b": 0.64, "c": 0.28}, "frequency_below_which_heat_is_carried_in_100_nm_grains_cm-1": {"50%": 29, "90%": 95}, "percent_of_heat_by_the_lowest_three_branches_in_100_nm_grains": 46, "lattice_thermal_diffusivity_mm2_per_s": 0.41, "isochoric_heat_capacity_MJ_per_m3_K": 1.28, "heat_carriers": {"median_free_path_nm": 5.7, "median_speed_km_per_s": 1.1, "median_lifetime_ps": 5.2, "percent_of_heat_capacity_that_carries_half_the_heat": 1.7}, "heat_carriers_along_the_best_direction": {"median_speed_km_per_s": 1.0, "median_lifetime_ps": 3.4, "percent_of_heat_capacity_that_carries_half_the_heat": 1.7}, "heat_carriers_along_the_worst_direction": {"median_speed_km_per_s": 0.99, "median_lifetime_ps": 8.8, "percent_of_heat_capacity_that_carries_half_the_heat": 0.22}, "frequency_below_which_heat_is_carried_cm-1": {"50%": 24, "90%": 88}, "percent_of_heat_by_frequency_cm-1": {"0 to 20": 41, "20 to 40": 28, "40 to 60": 14, "60 to 80": 5, "80 to 100": 4, "100 to 120": 3, "120 to 140": 2, "over 140": 3}, "percent_of_heat_by_branch": {"1": 19, "2": 21, "3": 12, "4": 8, "5": 5, "6": 10, "7 to 24": 25}, "modes_that_carry_the_most_heat": [{"branch": 3, "at": "q = (0, 0, 1/5)", "equivalent_wavevectors": 2, "frequency_cm-1": 15, "speed_km_per_s": 2.6, "lifetime_ps": 41, "percent_of_heat": 4.0}, {"branch": 4, "at": "q = (0, 1/7, 0)", "equivalent_wavevectors": 2, "frequency_cm-1": 20, "speed_km_per_s": 3.8, "lifetime_ps": 17, "percent_of_heat": 2.7}, {"branch": 1, "at": "q = (1/9, 0, 0)", "equivalent_wavevectors": 2, "frequency_cm-1": 6, "speed_km_per_s": 1.3, "lifetime_ps": 140, "percent_of_heat": 2.3}, {"branch": 2, "at": "q = (1/9, 1/7, 0)", "equivalent_wavevectors": 4, "frequency_cm-1": 11, "speed_km_per_s": 1.7, "lifetime_ps": 38, "percent_of_heat": 2.0}, {"branch": 2, "at": "q = (0, 1/7, 1/5)", "equivalent_wavevectors": 4, "frequency_cm-1": 10, "speed_km_per_s": 1.2, "lifetime_ps": 58, "percent_of_heat": 1.9}, {"branch": 3, "at": "q = (1/9, 0, 0)", "equivalent_wavevectors": 2, "frequency_cm-1": 12, "speed_km_per_s": 2.6, "lifetime_ps": 27, "percent_of_heat": 1.9}, {"branch": 2, "at": "q = (0, 1/7, 0)", "equivalent_wavevectors": 2, "frequency_cm-1": 7, "speed_km_per_s": 1.5, "lifetime_ps": 73, "percent_of_heat": 1.9}, {"branch": 1, "at": "q = (0, 1/7, 0)", "equivalent_wavevectors": 2, "frequency_cm-1": 6, "speed_km_per_s": 1.2, "lifetime_ps": 100, "percent_of_heat": 1.6}], "heat_capacity_weighted_anharmonic_linewidth_percent_of_frequency": 6.4, "cubic_forces_at_classical_thermal_displacements_percent_of_harmonic": 24, "four_phonon_percent_of_heat_carrying_phonons_scattering": 24, "tunnelling_percent_of_conductivity": 23}, "structure": {"cell": {"a": 8.393, "b": 10.128, "c": 11.712}, "sites": [["Ag", "8b", 0.25, 0.25, 0], ["Sn", "4a", 0, 0, 0.2207], ["Si", "4a", 0, 0, 0.7647], ["Te", "8c", 0, 0.2112, 0.6557], ["Te", "8d", 0.2421, 0, 0.8972]], "relaxed_in": "r²SCAN+rVV10", "starting_structure": "a calculated one from the Alexandria database"}, "ground_state": {"method": "r²SCAN+rVV10", "program": "dft", "energy_above_hull_meV_per_atom": 71, "magnetic_order": "none"}, "notes_on_the_results": {"notes": ["The conductivity would be 28% higher without four-phonon scattering, and 1% lower in the relaxation-time approximation.", "Our own correction for the longest sound waves, which phono3py's mesh samples poorly, gives 9% of the conductivity.", "The grains' walls are taken to scatter every phonon. The conductivity in grains includes 0.12 W/(m K) of tunnelling, which was calculated again with the walls' scattering added to the modes' widths. The values by axis within one grain include tunnelling.", "Tunnelling isn't calculated again for the mean values without four-phonon scattering and with one isotope of each element, but is held at 0.12 W/(m K).", "By the fitted force constants, the lowest optical mode at Γ is 19 cm⁻¹, moving the atoms mostly along a, with 42% of its kinetic energy on Te (27% on Te2 and 15% on Te1), 33% on Sn and 25% on Ag; and the lowest mode of the waves that double the cell, at the zone-boundary point q = (1, 0, 0), is 20 cm⁻¹, with 49% of its kinetic energy on Te (34% on Te1 and 15% on Te2) and 46% on Ag. Under 40 cm⁻¹ the fit can be off by tens of cm⁻¹, and can hide a weak instability. A mode can be low because its atoms are heavy, so these shares needn't show which atom is held most loosely.", "At 300 K its phonons are strongly damped. Heat then also shifts their frequencies, which is left out, and can change the value by a third or more.", "A separate calculation of its harmonic spectrum, by frozen waves, found no imaginary mode at its own wavevectors."]}, "run_times": {"this_property": ["Drawing of randomly displaced supercells: 2 s on 4 vCPUs (AMD EPYC).", "r²SCAN+rVV10 single point, 182 runs: from 12 s (32 atoms, 16 k-points) to 91 s (40 atoms, 60 k-points) on 16 vCPUs (AMD EPYC), summing to 80 min.", "r²SCAN DFPT permittivity and Born charges with their ground state (8 atoms, 192 k-points, 864-point k-mesh for the density and further k-points of its own for the field's response): 4.8 min on 16 vCPUs (AMD EPYC).", "phono3py and FourPhonon, phonon Boltzmann transport with three-phonon scattering and randomly sampled four-phonon processes, after a fit of force constants to given forces (8 atoms, 1,260 three-phonon q-points): 4.4 min on 16 vCPUs (AMD EPYC).", "Together these used 24 vCPU-hours."]}}